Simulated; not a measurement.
{"formula": "KNiF3", "space_group": "Pm-3m", "property": "band gap and magnetic moments under pressure", "method": {"name": "r²SCAN+U (U = 2.4 eV on Ni), from cells of slightly less and more volume with the shape and atoms relaxed, at 0 K", "program": "dft", "known_error": "In our tests of r²SCAN on nine mostly stiff crystals without moments, the gap's dE/d ln V was on average 1.0 eV from the measured one and its dE/dP 7 meV per GPa, though a soft crystal's error per GPa can be many times that, and those tests say nothing of a magnet's slopes."}, "notes": ["The remaining notes are on the crystal's structure and ground state.", "In our tests on five chlorides and bromides, the gap in r²SCAN with a U was up to 1.5 eV too narrow. We have tested no fluoride, whose gap may be several eV too narrow.", "r²SCAN+U can choose the wrong magnetic order, or give one to a crystal that really has none."], "caution": "The crystal's structure or ground state is in some doubt; see the notes after the results.", "structure": {"cell": {"a": 4.016}, "sites": [["K", "1a", 0, 0, 0], ["Ni", "1b", 0.5, 0.5, 0.5], ["F", "3c", 0, 0.5, 0.5]], "relaxed_in": "r²SCAN+U (U = 2.4 eV on Ni)", "starting_structure": "a measured one from the Crystallography Open Database"}, "values": {"gap_slope_with_pressure_meV_per_GPa": 13.4, "gap_slope_with_log_volume_eV": -1.16, "least_direct_gap_slope_with_log_volume_eV": -1.25, "log_moment_slope_with_log_volume": 0.06, "hydrostatic_bulk_modulus_GPa": 86.0}, "measured": ["The measured bulk modulus is 85.1 GPa, at room temperature, from the elastic constants, on a single crystal (assessed by Jones, thesis, 1976).", "Crystals usually soften as they warm, so a modulus that is measured at room temperature tends to lie below the true one at 0 K.", "Measured: bulk modulus 85 GPa (from the measured elastic constants of Rousseau et al. 1974).", "Measured: bulk modulus 83.41 GPa (perovskite, 298 K, isothermal, ultrasonic pulse).", "Measured: bulk modulus 85.07 GPa (cubic perovskite, 298 K, adiabatic, from single-crystal elastic constants, ultrasonic pulse)."], "ground_state": {"method": "r²SCAN+U", "program": "dft", "energy_above_hull_meV_per_atom": 0, "band_gap_eV": 5.11, "magnetic_order": "antiferromagnetic"}, "notes_on_the_results": {"notes": ["With 2% less and more volume (steps of 0.02 in ln V), and the shape and atoms relaxed, in the same magnetic order, the pressure changes by +1.80 and −1.64 GPa, which is a bulk modulus of 86.0 GPa.", "The r²SCAN+U gap changes by +21 meV when squeezed and by −25 meV when stretched, so dE/d ln V is −1.16 eV and dE/dP is 13.4 meV per GPa.", "The least direct gap changes by +25 meV when squeezed and by −25 meV when stretched, so its dE/d ln V is −1.25 eV and its dE/dP is 14.5 meV per GPa.", "The integral of the spin density's size, which is 0.38 μB per atom, changes by −0.12% when squeezed and by +0.11% when stretched, so d ln m/d ln V is 0.06.", "The remaining notes are on the crystal's structure and ground state.", "Learned potentials relaxed some other structures of this formula and put them higher, and DFT didn't calculate them, so one may still be lower."]}, "run_times": {"this_property": ["r²SCAN+U relaxation in a fixed cell, 3 runs (10 atoms, 7×7×7 k-mesh, spin-polarised, 1 step): 6 to 7 s each on 16 vCPUs (AMD EPYC), summing to 20 s.", "r²SCAN+U single point with band energies, 3 runs (10 atoms, 7×7×7 k-mesh, spin-polarised): from 14 s to 18 s (both of those: bands at 23 k-points) on 4 vCPUs (AMD EPYC), summing to 46 s.", "Together these used 8.4 vCPU-minutes."]}}